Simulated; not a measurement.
{"formula": "CdAlSbPo", "space_group": "R3m", "property": "orbital make-up of the electronic states", "method": {"name": "r²SCAN+rVV10, with Löwdin's projections of the states", "program": "our DFT code", "known_error": "In our tests on 61 crystals, our DFT code and VASP agreed within 0.05 eV on a centre and 1 point on a share nine times in ten, but another choice of orbitals often changes a share by 10 to 60% of itself, and typically moves a centre by 0.1 eV, or by 0.3 for an early metal's d and 0.7 for a metal's p."}, "notes": ["Our DFT code projects the states on free atoms' orbitals, made orthogonal by Löwdin's method, and our own script averages over energy, so counts and shares are approximate.", "A shell's centre is the mean energy of the middle 80% of its filled states, over all its element's atoms, and its marks are the means around their 10% and 90% points. Its count includes its share of the bonds, so a formally empty shell has one too.", "In our tests against measurement (in arXiv:1505.05245 and arXiv:2007.11150), r²SCAN put the d states of Zn and Cd 1.6 to 3.2 eV too high.", "Energies are from the valence-band top, and states are counted down to −17 eV. A shell may have gaps between its marks, so its centre is a mean and needn't be a level. Weight in a distant band can pull a mark far out, and the centre too.", "The shares of the highest filled and the lowest empty state are means over any states that are degenerate with them. Those within 0.3 eV can differ, since a flatter band nearby can outweigh that state.", "These states are calculated without spin–orbit coupling, which would split Po 6p and Sb 5p, and could mix or swap the make-up of the band edges.", "The remaining notes are on the crystal's structure and ground state.", "Nearly all the compounds of Po from which the hull is built are copies of like elements' compounds, so a missing competing phase is likelier than usual.", "Without spin–orbit coupling, the gap in r²SCAN+rVV10 of a compound of Pb, Bi or Po can be far wider than the real one, as it is in PbTe and Bi₂Te₃.", "With spin–orbit coupling a gap in r²SCAN+rVV10 is usually too narrow, so it needn't be nearer the real one than the gap without."], "caution": "Some of these results are doubtful; see the notes after them.", "values": {"filled_shells": {"Cd 4d": {"electrons_per_atom": 10.0, "centre_eV": -8.69, "lower_mark_eV": -9.0, "upper_mark_eV": -8.5}, "Al 3p": {"electrons_per_atom": 1.8, "centre_eV": null, "lower_mark_eV": null, "upper_mark_eV": -1.5}, "Sb 5s": {"electrons_per_atom": 1.5, "centre_eV": -9.44, "lower_mark_eV": -10.2, "upper_mark_eV": -6.1}, "Sb 5p": {"electrons_per_atom": 3.8, "centre_eV": -2.44, "lower_mark_eV": -5.2, "upper_mark_eV": -1.0}, "Po 6p": {"electrons_per_atom": 4.8, "centre_eV": -2.32, "lower_mark_eV": -4.8, "upper_mark_eV": -0.7}}, "shares_within_0.3_eV_of_the_valence_band_top_percent": {"Po 6p": 69, "Sb 5p": 23, "Cd 4d": 2, "Al 3p": 2, "the rest": 3}, "shares_within_0.3_eV_of_the_conduction_band_bottom_percent": {"Sb 5s": 15, "Sb 5p": 6, "Po 6p": 6, "Al 3p": 2, "the rest": 70}, "shares_of_the_highest_filled_state_percent": {"Po 6p": 70, "Sb 5p": 24, "Cd 4d": 2, "Al 3p": 2, "the rest": 2}, "shares_of_the_lowest_empty_state_percent": {"Sb 5s": 18, "Al 3p": 1, "the rest": 80}}, "structure": {"cell": {"a": 4.49, "c": 22.643}, "sites": [["Cd", "3a", 0, 0, 0], ["Al", "3a", 0, 0, 0.4902], ["Sb", "3a", 0, 0, 0.1224], ["Po", "3a", 0, 0, 0.6113]], "relaxed_in": "r²SCAN+rVV10", "starting_structure": "a guess, made by putting other elements into another crystal's structure, with its cell estimated from like compounds, by learned potentials and a fit to DFT's volumes"}, "ground_state": {"method": "r²SCAN+rVV10", "program": "our DFT code", "energy_above_hull_meV_per_atom": 43, "magnetic_order": "none"}, "notes_on_the_results": {"notes": ["Part of Al 3p lies far down, among the s bands, which pull its lower mark down to −10.4 eV, and can pull its centre too, which comes out at −3.98 eV, so neither is given as a value.", "At the conduction-band bottom the band is so light that few k-points lie near it, so the shares within 0.3 eV of it may be off by 10 points.", "The rest of the states lies in shells that aren't named, such as most elements' outer s, or in no orbital, as between the atoms. At the conduction-band bottom it is so large that the named shells are a poor description. Most metals' empty p shells aren't projected on, so their neighbours' counts and shares take in part of that weight."]}, "run_times": {"this_property": ["Our DFT code, r²SCAN+rVV10 single point with density of states (4 atoms, 8×8×8 k-mesh, 15×15×15 k-mesh for the density of states): 39 s on 16 vCPUs (Intel Xeon)."]}}